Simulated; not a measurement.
{"formula": "TiV2B2", "space_group": "P4/mbm", "property": "relaxed structure and formation energy", "method": {"name": "r²SCAN", "program": "dft", "known_error": "On alloys and other crystals with few anions or none in our tests, it missed measured formation enthalpies by 0.05 eV per atom and volumes by 1.5% on average. Its competing phases and elements may have used any of our builds. Put on one zero, their energies agreed within 0.13 meV per atom in nine of ten, but about one magnetic run in fifty ended in another state."}, "notes": ["A learned potential took the relaxation's first steps, and DFT finished it. No distortion of lower symmetry was looked for, except any that an order of spins or orbitals brings, so the crystal may be unstable against one.", "The hull is built from a list of measured and predicted phases of these elements, in the same method. Most of those were relaxed by a learned potential and then loosely by DFT, which in a few left the potential's cell as it was.", "In our tests the cohesive energies of 22 transition metals missed by 0.4 eV per atom on average, and a compound carries its elements' errors in proportion.", "The states at the Fermi level are averaged over about 0.1 eV.", "The formation energy is relative to ω-Ti (lower in r²SCAN than its usual form), bcc V and α-rhombohedral B.", "Our list of phases has no other structure of this formula, so none was compared."], "values": {"formation_energy_eV_per_atom": -0.677, "energy_above_hull_meV_per_atom": 92, "cohesive_energy_eV_per_atom": 5.96, "band_gap_eV": 0.0, "states_at_fermi_level_per_eV_per_atom": 0.65, "unenhanced_sommerfeld_coefficient_mJ_per_K2_per_mol_of_atoms": 1.54, "density_g_per_cm3": 5.51, "volume_Å3_per_atom": 10.33, "magnetic_order": "none", "dimensions_of_bonding": 3, "is_polar": false, "nearest_neighbours_Å": {"B–B": 1.78, "V–B": 2.28, "Ti–B": 2.38}, "neighbours": {"Ti": "4 B at 2.38 Å, 8 V at 2.63 Å and 2 Ti at 3.02 Å", "V": "6 B (4 at 2.28 and 2 at 2.33 Å), 4 Ti at 2.63 Å and 7 V (1 at 2.92, 2 at 3.02 and 4 at 3.05 Å)", "B": "1 B at 1.78 Å, 6 V (4 at 2.28 and 2 at 2.33 Å) and 2 Ti at 2.38 Å"}, "lowest_mixture_of_other_formulas": [{"formula": "V3B2", "space_group": "P4/mbm", "share_of_atoms": 0.667, "formation_energy_eV_per_atom": -0.796, "structure_is_from": "the Materials Project"}, {"formula": "TiB", "space_group": "Pnma", "share_of_atoms": 0.267, "formation_energy_eV_per_atom": -0.893, "structure_is_from": "the Materials Project"}, {"formula": "Ti", "share_of_atoms": 0.067}], "energy_above_that_mixture_meV_per_atom": 92}, "structure": {"cell": {"a": 5.846, "c": 3.023}, "sites": [["Ti", "2a", 0, 0, 0], ["V", "4h", 0.1768, 0.6768, 0.5], ["B", "4g", 0.3921, 0.8921, 0]], "relaxed_in": "r²SCAN", "before_relaxation": {"source": "a calculated one from the Alexandria database", "space_group": "P4/mbm", "cell": {"a": 5.864, "c": 3.035}, "sites": [["Ti", "2a", 0, 0, 0], ["V", "4h", 0.177, 0.677, 0.5], ["B", "4g", 0.3923, 0.8923, 0]]}}, "notes_on_the_results": {"notes": ["No lower state came from starting with parallel or opposed spins."]}, "run_times": {"relaxation_and_ground_state": ["The learned potential PET-OMat, first guess at the structure, which DFT may not use (10 atoms): 8 s on 4 vCPUs (AMD EPYC).", "r²SCAN single point, 10 runs: from 8 s (10 atoms, 80 k-points, spin-polarised) to 22 s (20 atoms, 150 k-points, spin-polarised, light settings) on 4 vCPUs (AMD EPYC), summing to 2.3 min.", "r²SCAN single point (20 atoms, 150 k-points, spin-polarised, light settings): 13 s on 16 vCPUs (AMD EPYC).", "r²SCAN relaxation (10 atoms, 350 k-points, 6 steps): 15 s on 4 vCPUs (AMD EPYC).", "r²SCAN single point with band energies (10 atoms, 448 k-points, bands at 213 k-points): 6 s on 16 vCPUs (AMD EPYC).", "Together these used 16 vCPU-minutes."]}}